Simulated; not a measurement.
{"formula": "Hf2CoRhSb2", "space_group": "Pm", "property": "electric field gradients and quadrupole couplings", "method": {"name": "r²SCAN", "program": "dft", "known_error": "In our tests on 74 crystals, 83 quadrupole couplings of various elements lay typically 10% from the measured ones, and within 25% four times in five, though small ones can be far off."}, "notes": ["The gradients are for atoms at rest. Vzz is the tensor's principal value of largest size. A coupling is the size of eQVzz/h, for the isotope's tabulated quadrupole moment Q (Stone, IAEA, INDC(NDS)-0833, 2021). A site's number counts its element's sites in the structure's order.", "Spin–orbit coupling is left out, which can move the gradients at and beside Hf and Sb. In our tests it moved some heavy elements' by next to nothing, and Bi's in Bi₂Se₃ by over half.", "The remaining notes are on the crystal's structure and ground state.", "r²SCAN puts the magnetic metals Cr, Fe and Co too low in energy beside many of their compounds, so one that has been made can seem unstable, most of all where that element is among its competing phases."], "caution": "Some of these results are doubtful; see the notes after them.", "values": {"sites": {"Hf1": {"Vzz_1e21_V_per_m2": -0.71, "asymmetry": 0.21, "isotope": "177Hf", "quadrupole_coupling_size_MHz": 57.9, "highest_NQR_line_MHz": 12.3}, "Hf2": {"Vzz_1e21_V_per_m2": 1.57, "asymmetry": 0.09, "isotope": "177Hf", "quadrupole_coupling_size_MHz": 128, "highest_NQR_line_MHz": 27.4}, "Hf3": {"Vzz_1e21_V_per_m2": 1.11, "asymmetry": 0.14, "isotope": "177Hf", "quadrupole_coupling_size_MHz": 90.3, "highest_NQR_line_MHz": 19.3}, "Hf4": {"Vzz_1e21_V_per_m2": 1.03, "asymmetry": 0.19, "isotope": "177Hf", "quadrupole_coupling_size_MHz": 84.1, "highest_NQR_line_MHz": 17.9}, "Hf5": {"Vzz_1e21_V_per_m2": 1.21, "asymmetry": 0.36, "isotope": "177Hf", "quadrupole_coupling_size_MHz": 98.3, "highest_NQR_line_MHz": 20.8}, "Hf6": {"Vzz_1e21_V_per_m2": 1.22, "asymmetry": 0.56, "isotope": "177Hf", "quadrupole_coupling_size_MHz": 99.5, "highest_NQR_line_MHz": 20.6}, "Hf7": {"Vzz_1e21_V_per_m2": 1.11, "asymmetry": 0.98, "isotope": "177Hf", "quadrupole_coupling_size_MHz": 90.5, "highest_NQR_line_MHz": 17.4}, "Hf8": {"Vzz_1e21_V_per_m2": -1.33, "asymmetry": 0.17, "isotope": "177Hf", "quadrupole_coupling_size_MHz": 108, "highest_NQR_line_MHz": 23.2}, "Co1": {"Vzz_1e21_V_per_m2": -0.28, "asymmetry": 0.7, "isotope": "59Co", "quadrupole_coupling_size_MHz": 2.85, "highest_NQR_line_MHz": 0.579}, "Co2": {"Vzz_1e21_V_per_m2": -1.3, "asymmetry": 0.21, "isotope": "59Co", "quadrupole_coupling_size_MHz": 13.2, "highest_NQR_line_MHz": 2.81}, "Co3": {"Vzz_1e21_V_per_m2": -0.31, "asymmetry": 0.88, "isotope": "59Co", "quadrupole_coupling_size_MHz": 3.11, "highest_NQR_line_MHz": 0.611}, "Co4": {"Vzz_1e21_V_per_m2": -1.18, "asymmetry": 0.08, "isotope": "59Co", "quadrupole_coupling_size_MHz": 12.0, "highest_NQR_line_MHz": 2.57}, "Rh1": {"Vzz_1e21_V_per_m2": 1.53, "asymmetry": 0.4}, "Rh2": {"Vzz_1e21_V_per_m2": 0.31, "asymmetry": 0.81}, "Rh3": {"Vzz_1e21_V_per_m2": -0.133, "asymmetry": 0.98}, "Rh4": {"Vzz_1e21_V_per_m2": 1.52, "asymmetry": 0.37}, "Sb1": {"Vzz_1e21_V_per_m2": 2.87, "asymmetry": 0.04, "Vzz_axis": "along c (towards a neighbouring Co)", "isotope": "121Sb", "quadrupole_coupling_size_MHz": 37.6, "highest_NQR_line_MHz": 11.3}, "Sb2": {"Vzz_1e21_V_per_m2": -1.59, "asymmetry": 0.77, "Vzz_axis": "towards a neighbouring Rh", "isotope": "121Sb", "quadrupole_coupling_size_MHz": 20.8, "highest_NQR_line_MHz": 5.71}, "Sb3": {"Vzz_1e21_V_per_m2": 1.48, "asymmetry": 0.15, "Vzz_axis": "at 84° to its shortest bond (to Co)", "isotope": "121Sb", "quadrupole_coupling_size_MHz": 19.5, "highest_NQR_line_MHz": 5.81}, "Sb4": {"Vzz_1e21_V_per_m2": 1.91, "asymmetry": 0.54, "Vzz_axis": "at 49° to its shortest bond (to Co)", "isotope": "121Sb", "quadrupole_coupling_size_MHz": 25.1, "highest_NQR_line_MHz": 7.16}, "Sb5": {"Vzz_1e21_V_per_m2": 2.01, "asymmetry": 0.7, "Vzz_axis": "along b", "isotope": "121Sb", "quadrupole_coupling_size_MHz": 26.4, "highest_NQR_line_MHz": 7.33}, "Sb6": {"Vzz_1e21_V_per_m2": -2.22, "asymmetry": 0.43, "Vzz_axis": "at 85° to its shortest bond (to Co)", "isotope": "121Sb", "quadrupole_coupling_size_MHz": 29.2, "highest_NQR_line_MHz": 8.47}, "Sb7": {"Vzz_1e21_V_per_m2": 1.55, "asymmetry": 0.13, "Vzz_axis": "at 86° to its shortest bond (to Rh)", "isotope": "121Sb", "quadrupole_coupling_size_MHz": 20.4, "highest_NQR_line_MHz": 6.1}, "Sb8": {"Vzz_1e21_V_per_m2": -0.87, "asymmetry": 0.71, "Vzz_axis": "at 66° to its shortest bond (to Co)", "isotope": "121Sb", "quadrupole_coupling_size_MHz": 11.4, "highest_NQR_line_MHz": 3.16}}}, "structure": {"cell": {"a": 7.542, "b": 4.346, "c": 14.427, "beta": 99.87}, "sites": [["Hf", "1a", 0, 0, 0], ["Hf", "1a", 0.2437, 0, 0.7507], ["Hf", "1a", 0.4927, 0, 0.5021], ["Hf", "1a", 0.7469, 0, 0.2442], ["Hf", "1b", 0.0043, 0.5, 0.5034], ["Hf", "1b", 0.2463, 0.5, 0.2444], ["Hf", "1b", 0.5009, 0.5, 0.0029], ["Hf", "1b", 0.7574, 0.5, 0.7548], ["Co", "1a", 0.186, 0, 0.565], ["Co", "1a", 0.6872, 0, 0.062], ["Co", "1a", 0.9397, 0, 0.8154], ["Co", "1b", 0.1864, 0.5, 0.0612], ["Rh", "1a", 0.4334, 0, 0.3096], ["Rh", "1b", 0.4369, 0.5, 0.8145], ["Rh", "1b", 0.6868, 0.5, 0.5657], ["Rh", "1b", 0.9363, 0.5, 0.3101], ["Sb", "1a", 0.1237, 0, 0.3797], ["Sb", "1a", 0.3715, 0, 0.1191], ["Sb", "1a", 0.633, 0, 0.8787], ["Sb", "1a", 0.8815, 0, 0.6297], ["Sb", "1b", 0.1202, 0.5, 0.8782], ["Sb", "1b", 0.3669, 0.5, 0.6253], ["Sb", "1b", 0.6241, 0.5, 0.3756], ["Sb", "1b", 0.8733, 0.5, 0.1193]], "relaxed_in": "r²SCAN", "starting_structure": "a calculated one from the Open Quantum Materials Database"}, "ground_state": {"method": "r²SCAN", "program": "dft", "energy_above_hull_meV_per_atom": 13, "magnetic_order": "none"}, "notes_on_the_results": {"notes": ["By Löwdin's projections, Sb1's p orbital along the axis of Vzz holds 1.22 electrons, and the two across it 1.23 each on average; Sb5's p orbital along the axis of Vzz holds 1.23 electrons, and the two across it 1.24 each on average; Sb6's p orbital along the axis of Vzz holds 1.24 electrons, and the two across it 1.23 each on average. These counts move charge from anions to cations, so they compare only between sites with like neighbours, and to about 0.03 electron. In our tests an imbalance of under 0.2 electron followed the gradient poorly.", "Where the asymmetry is near 1, Vzz's sign and axis say little.", "The remaining notes are on the crystal's structure and ground state.", "Without spin–orbit coupling, a narrow gap in r²SCAN of a compound of Sb, Te, Hg or Tl can be too wide as well as too narrow."]}, "run_times": {"this_property": ["r²SCAN single point with electric field gradients (24 atoms, 80 k-points): 61 s on 16 vCPUs (AMD EPYC).", "r²SCAN single point (24 atoms, 80 k-points): 94 s on 16 vCPUs (AMD EPYC).", "Together these used 41 vCPU-minutes."]}}